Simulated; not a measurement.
{"formula": "Li", "space_group": "Fm-3m", "property": "relaxed structure and formation energy", "method": {"name": "r²SCAN", "program": "dft", "known_error": "On elements in our tests, it missed measured volumes by 1.5% on average. Its competing phases and elements may have used one too. Put on one zero, their energies agreed within 0.13 meV per atom in nine of ten, but about one magnetic run in fifty ended in another state."}, "notes": ["A learned potential took the relaxation's first steps, and DFT finished it. No distortion of lower symmetry was looked for, except any that an order of spins or orbitals brings, so the crystal may be unstable against one.", "The hull is built from a list of measured and predicted phases of these elements, in the same method. Most of those were relaxed by a learned potential and then loosely by DFT, which in a few left the potential's cell as it was.", "The states at the Fermi level are averaged over about 0.1 eV.", "The formation energy is relative to bcc Li."], "values": {"formation_energy_eV_per_atom": 0.0, "energy_above_hull_meV_per_atom": 0, "cohesive_energy_eV_per_atom": 1.58, "band_gap_eV": 0.0, "states_at_fermi_level_per_eV_per_atom": 0.47, "unenhanced_sommerfeld_coefficient_mJ_per_K2_per_mol_of_atoms": 1.1, "density_g_per_cm3": 0.55, "volume_Å3_per_atom": 20.99, "magnetic_order": "none", "dimensions_of_bonding": 3, "is_polar": false, "nearest_neighbours_Å": {"Li–Li": 3.1}, "neighbours": {"Li": "12 Li at 3.10 Å [cuboctahedron]"}}, "measured": ["Measured at an unlisted temperature: a = 4.404 Å (Wyckoff, Crystal Structures, volume 1, 1963; COD 9008473). The relaxed volume is 1.7% smaller.", "Measured on Li (bcc, Im-3m): Sommerfeld coefficient 1.63 mJ/(K²·mol of atoms).", "Measured on Li (bcc, Im-3m): band gap 0 eV (a metal, no gap).", "Measured on Li (phase not stated): band gap 0 eV (a metal, no gap).", "Measured on Li (bcc, Im-3m): cohesive energy 1.63 eV per atom.", "Measured on Li (Im-3m): cohesive energy 1.65 eV per atom (0 K).", "Measured on Li (phase not stated): cohesive energy 161 kJ/mol (standard atomization enthalpy).", "Measured: density 0.5445 g/cm³ (ccp, 78 K).", "Measured: volume 21.35 Å³/atom (diffraction)."], "structure": {"cell": {"a": 4.379}, "sites": [["Li", "4a", 0, 0, 0]], "relaxed_in": "r²SCAN", "before_relaxation": {"source": "a measured one from the Crystallography Open Database", "space_group": "Fm-3m", "cell": {"a": 4.404}, "sites": [["Li", "4a", 0, 0, 0]]}}, "notes_on_the_results": {"notes": ["Another structure of this formula, a measured one (COD 9017802) in space group R-3m, is level with the crystal, and has nearly the same volume.", "The relaxed crystal is itself among the listed phases, one from the Materials Project, and the Materials Project or the COD lists a sample in its space group.", "No moments survive from a start with parallel spins."]}, "run_times": {"relaxation_and_ground_state": ["r²SCAN single point (1 atom, 432 k-points, spin-polarised): 5 s on 4 vCPUs (AMD EPYC).", "r²SCAN relaxation, 2 runs (1 atom): 3 s (16×16×16 k-mesh, 5 steps) and 6 s (21×21×21 k-mesh, 4 steps) on 4 vCPUs (AMD EPYC).", "r²SCAN single point with band energies (1 atom, 13×13×13 k-mesh, bands at 298 k-points): 4 s on 4 vCPUs (AMD EPYC).", "Together these used 72 vCPU-seconds."]}}